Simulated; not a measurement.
{"formula": "Fe5Pd6Cu", "space_group": "Immm", "property": "relaxed structure and formation energy", "method": {"name": "r²SCAN", "program": "dft", "known_error": "On magnetic metals in our tests, it missed measured formation enthalpies by 0.08 eV per atom and volumes by 2% on average. Its competing phases and elements may have used any of our builds. Put on one zero, their energies agreed within 0.13 meV per atom in nine of ten, but about one magnetic run in fifty ended in another state."}, "notes": ["A learned potential took the relaxation's first steps, and DFT finished it. No distortion of lower symmetry was looked for, except any that an order of spins or orbitals brings, so the crystal may be unstable against one.", "The hull is built from a list of measured and predicted phases of these elements, in the same method. Most of those were relaxed by a learned potential and then loosely by DFT, which in a few left the potential's cell as it was.", "In our tests the cohesive energies of 22 transition metals missed by 0.4 eV per atom on average, and a compound carries its elements' errors in proportion.", "The states at the Fermi level are averaged over about 0.1 eV.", "A label such as Fe1 counts that element's sites, in the structure's order.", "The formation energy is relative to ferromagnetic bcc Fe, fcc Pd (ferromagnetic in r²SCAN, unlike the real metal; the moments lower that metal by about 10 meV per Pd atom) and fcc Cu.", "Our list of phases has no other structure of this formula, so none was compared.", "r²SCAN puts the magnetic metals Cr, Fe and Co too low in energy beside many of their compounds, so one that has been made can seem unstable, most of all where that element is among its competing phases. In our tests, the formation energies of CoSb, Co₂P, Zr₂Co, HfCo₂, FeGe, FeSi and Cr₃Si lay about 0.1 to 0.2 eV per atom above measured ones, but those of Pt's alloys with Cr or Fe (CrPt₃, FePt, FePt₃ and Fe₃Pt) lay about as far below.", "r²SCAN can give a metal moments that are too large, or that the real one lacks, and can choose the wrong order."], "values": {"formation_energy_eV_per_atom": -0.119, "energy_above_hull_meV_per_atom": 19, "cohesive_energy_eV_per_atom": 4.44, "band_gap_eV": 0.0, "states_at_fermi_level_per_eV_per_atom": 0.48, "unenhanced_sommerfeld_coefficient_mJ_per_K2_per_mol_of_atoms": 1.13, "density_g_per_cm3": 9.94, "volume_Å3_per_atom": 13.66, "magnetic_order": "ferromagnetic", "kind_of_order_is_decided_in_this_method": true, "net_moment_μB_per_formula_unit": 18.06, "dimensions_of_bonding": 3, "is_polar": false, "nearest_neighbours_Å": {"Pd–Cu": 2.61, "Fe–Pd": 2.63, "Fe–Fe": 2.68}, "neighbours": {"Fe1": "4 Fe at 2.68 Å and 8 Pd (4 at 2.68 and 4 at 2.70 Å) [cuboctahedron]", "Fe2": "8 Pd (2 at 2.63, 4 at 2.64 and 2 at 2.67 Å), 2 Fe at 2.74 Å and 2 Cu at 2.78 Å [cuboctahedron]", "Fe3": "8 Pd (2 at 2.65, 4 at 2.68 and 2 at 2.69 Å) and 4 Fe (2 at 2.68 and 2 at 2.74 Å) [cuboctahedron]", "Pd1": "2 Cu at 2.61 Å, 6 Fe (2 at 2.65, 2 at 2.67 and 2 at 2.70 Å) and 4 Pd at 2.74 Å [cuboctahedron]", "Pd2": "7 Fe at 2.63 to 2.69 Å, 1 Cu at 2.64 Å and 4 Pd (2 at 2.73 and 2 at 2.74 Å) [cuboctahedron]", "Cu": "8 Pd (4 at 2.61 and 4 at 2.64 Å) and 4 Fe at 2.78 Å [cuboctahedron]"}, "shortest_distances_of_other_pairs_Å": {"Cu–Cu": 3.87}, "lowest_mixture_of_other_formulas": [{"formula": "FePd2", "space_group": "I4/mmm", "share_of_atoms": 0.4, "formation_energy_eV_per_atom": -0.161, "structure_is_from": "Alexandria"}, {"formula": "FePd2Cu", "space_group": "I4/mmm", "share_of_atoms": 0.333, "formation_energy_eV_per_atom": -0.166, "structure_is_by_analogy": true}, {"formula": "Fe3Pd", "space_group": "P4/nmm", "share_of_atoms": 0.267, "formation_energy_eV_per_atom": -0.07, "structure_is_from": "our own calculations"}], "energy_above_that_mixture_meV_per_atom": 19}, "structure": {"cell": {"a": 3.866, "b": 7.301, "c": 11.614}, "sites": [["Fe", "2a", 0, 0, 0], ["Fe", "4i", 0, 0, 0.3275], ["Fe", "4j", 0.5, 0, 0.1602], ["Pd", "4h", 0, 0.241, 0.5], ["Pd", "8l", 0, 0.254, 0.167], ["Cu", "2d", 0.5, 0, 0.5]], "relaxed_in": "r²SCAN", "before_relaxation": {"source": "a calculated one from the Alexandria database", "space_group": "Immm", "cell": {"a": 3.882, "b": 7.419, "c": 11.613}, "sites": [["Fe", "2a", 0, 0, 0], ["Fe", "4i", 0, 0, 0.3278], ["Fe", "4j", 0.5, 0, 0.1637], ["Pd", "4h", 0, 0.2465, 0.5], ["Pd", "8l", 0, 0.2516, 0.167], ["Cu", "2d", 0.5, 0, 0.5]]}}, "run_times": {"relaxation_and_ground_state": ["The learned potential PET-OMat, first guess at the structure, which DFT may not use (12 atoms): 7 s on 4 vCPUs (AMD EPYC).", "r²SCAN single point, 9 runs (12 atoms): from 8 s (189 k-points, light settings) to 22 s (189 k-points, spin-polarised, light settings) on 4 vCPUs (AMD EPYC), summing to 2.4 min.", "r²SCAN single point, 22 runs (spin-polarised): from 6 s (12 atoms, 300 k-points, light settings) to 85 s (24 atoms, 320 k-points) on 16 vCPUs, summing to 13 min.", "r²SCAN relaxation, 3 runs (spin-polarised): from 30 s (12 atoms, 540 k-points, 4 steps) to 46 s (24 atoms, 144 k-points, 6 steps) on 16 vCPUs (AMD EPYC), summing to 1.8 min.", "r²SCAN single point (24 atoms, 144 k-points, spin-polarised, light settings): 84 s on 16 vCPUs (AMD EPYC).", "r²SCAN relaxation (24 atoms, 120 k-points, spin-polarised, 9 steps): 7.7 min on 16 vCPUs (AMD EPYC).", "r²SCAN single point with band energies (12 atoms, 540 k-points, bands at 233 k-points, spin-polarised): 31 s on 16 vCPUs (AMD EPYC).", "Together these used 6.6 vCPU-hours."]}}